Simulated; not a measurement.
{"formula": "MgSO4·H2O", "space_group": "C2/c", "property": "point defect", "of": {"defect": "H vacancy"}, "method": {"name": "r²SCAN supercell at one k-point, searched from several starting structures in PBEsol, corrected for its size, and set against HSE06's band edges", "program": "VASP 6.6.1, with our DFT code for the band edges and the permittivity, and pydefect 0.10.1 for the correction"}, "notes": ["The remaining notes are on the crystal's structure and ground state.", "The gap in r²SCAN is typically 20 to 30% too narrow, by our tests."], "caution": "Some of these results are doubtful; see the notes after them.", "values": {"host_band_gap_eV": 7.67, "stable_charges": [1, 0, -1], "transition_levels": [{"charges": "+1/0", "above_valence_band_eV": 0.65, "below_conduction_band_eV": 7.02}, {"charges": "0/-1", "above_valence_band_eV": 1.82, "below_conduction_band_eV": 5.86}], "formation_energy_with_fermi_level_at_valence_band_top_eV": {"+2": 2.16, "+1": 1.46, "0": 2.11, "-1": 3.92}, "formation_energy_with_fermi_level_in_mid_gap_eV": 0.09, "growth_for_these_energies": {"favours_the_defect": "most", "chemical_potentials_from_elements_at_0_K_eV": {"H": -1.17}, "in_equilibrium_with": ["O₂ gas at 1000 K and 1 bar", "solid MgSO₄ from the Materials Project"]}, "opposite_growth": {"chemical_potentials_from_elements_at_0_K_eV": {"H": -0.71}, "in_equilibrium_with": ["H₂ gas at 1000 K and 1 bar"], "adds_to_formation_energy_eV": 0.46}, "unpaired_electrons": {"+1": 0, "0": 1, "-1": 0}, "capture_of_a_carrier": {"charge_before": 0, "captures": "electron", "zero_phonon_line_eV": 5.85, "relaxation_energy_eV": 1.58, "mean_phonon_energy_meV": 79, "huang_rhys_factor": null, "classical_barrier_to_nonradiative_capture_eV": null, "emission_peak_if_radiative_eV": 4.28, "emission_width_at_300_K_eV": 0.87}}, "structure": {"cell": {"a": 6.783, "b": 7.775, "c": 7.507, "beta": 116.09}, "sites": [["Mg", "4c", 0.25, 0.25, 0], ["H", "8f", 0.0875, 0.0439, 0.7057], ["S", "4e", 0, 0.4113, 0.25], ["O", "4e", 0, 0.8812, 0.25], ["O", "8f", 0.0259, 0.3037, 0.1013], ["O", "8f", 0.1972, 0.477, 0.8466]], "relaxed_in": "r²SCAN", "starting_structure": "a measured one from the Crystallography Open Database"}, "ground_state": {"method": "r²SCAN", "program": "our DFT code", "energy_above_hull_meV_per_atom": 0, "magnetic_order": "none"}, "notes_on_the_results": {"notes": ["Charges from +3 to −1 were calculated, in a supercell of 90 atoms whose images lie 10.3 Å apart. There, at one mean-value k-point, away from Γ, VASP relaxed about 21 defect structures with PBEsol, and then, with r²SCAN, the best at each charge that the defect held. A relaxation stops, often at its first step in the second functional, once it is predicted to gain under 4 meV more in the first or 8 meV in the second, and that gain is counted. One that runs out of steps may have up to 50 meV left. The size correction (after Kumagai and Oba) uses a static permittivity of 4.5 to 7.8 by axis.", "Aligned by the mean electrostatic potential, HSE06's valence-band top lies 0.86 eV below r²SCAN's, and its conduction-band bottom 0.39 eV above r²SCAN's, whose gap is 6.43 eV with the supercell's settings. Unless it is said below, a deep level stays put while those edges move, so its depth changes by that edge's shift.", "At a charge of −1, its nearest O (at first 0.99 Å away) moves about 0.1 Å outwards. At a charge of 0, with one unpaired electron and 76% of the atoms' spin on one O, its nearest O (at first 0.99 Å away) moves by under 0.05 Å on average. At a charge of +1, one H atom nearby moves 1.6 Å, into the empty site (so that the vacancy is then on that atom's site), and then has 1 O at 0.99 Å, and two O have formed a bond of 1.46 Å.", "At a charge of 0 the defect can capture an electron from the conduction-band bottom, which frees 5.85 eV. The atoms then move, and give 1.58 eV to phonons, so the emission peaks at 4.28 eV. Of that relaxation, 0.51 eV is the correction for the cell's size, mostly for the ions' polarisation beyond it. The motion and its forces are only those within the cell. By the forces that set off that motion, the phonons' mean energy is 79 meV. That makes the band 0.83 eV wide at half its height in the cold, and 0.87 eV at 300 K. The classical barrier to capture and the Huang–Rhys factor are too sensitive to the small forces that were left on the initial structure to be given. Any error in HSE06's gap passes into these energies. Stiff modes rule the phonons' mean energy, so a Huang–Rhys factor made from it would be a lower bound. The electron is taken from its band's edge, though by this method it first traps itself in this crystal, by 1.96 eV, which would lower the zero-phonon line by as much. In our tests in GaN, this method's emission peaks were 0.15 to 0.9 eV too low.", "Where this defect's charge is +3, an atom has left its site, or a carrier lies some way off, so the defect has no clear centre. The size correction's point charge is then put at whichever of several places, among the defect's parts, makes the correction largest. One point charge describes so extended a defect only roughly, so that energy and its levels are less sure.", "With the Fermi level at the valence-band top, the formation energy is 3.31 eV at a charge of +3. By these runs that charge is never stable, and in a larger cell the defect may not keep it.", "H₂ and O₂ are taken as no richer than at 1000 K and 1 bar, and all else is at 0 K. With the Fermi level less than 3.75 eV below the conduction-band bottom its energy is below zero, so it would form until it had pushed the Fermi level back.", "At a charge of +2, where it isn't stable, the last carriers may be the band's own, which only so small a cell holds near the defect. The level (+1/0) lies inside r²SCAN's own valence band, and would leave the gap if it moved with that edge to HSE06's. By this method, the last hole at a charge of +1 is bound hardly more deeply, if at all, than one that traps itself in the perfect crystal, which gains 0.91 eV with its self-interaction avoided. So it may belong or pass to the host, and that charge may not be stable. Only the nearest neighbours are listed, so longer bonds may be left out. HSE06 often makes so wide a gap too narrow, by a few tenths of an eV or, in the widest, by over 2 eV, so levels may lie further from one edge or both than is given, and one just inside the true gap may be missed. The edges' error also passes into the formation energies of charged states, and of those with a shallow or localised carrier.", "At positive charges the search also started with the atom that has lost its H bonded to a neighbouring one. Where that left a charge with several likely forms, r²SCAN relaxed each, and chose among them. A lower form that none of the starts leads to isn't ruled out."], "on_the_method": {"known_error": "This sort of defect wasn't checked systematically, but donors' levels deeper than 0.1 eV were 0.4 eV from measured ones on average, and anion vacancies' 0.6 eV; formation energies were 0.5 eV off for Schottky and Frenkel pairs, nearly all in halides, and a like calculation of neutral oxygen vacancies was 0.8 eV off."}}, "run_times": {"this_property": ["Our DFT code, r²SCAN single point (18 atoms, 63 k-points): 14 s on 4 vCPUs (Intel Xeon).", "Our DFT code, HSE06 single point (18 atoms, 30 k-points): 28 s on 16 vCPUs (Intel Xeon).", "Our DFT code, r²SCAN single point with band energies (18 atoms, 135 k-points, bands at 4 k-points): 21 s on 4 vCPUs (Intel Xeon).", "Our DFT code, r²SCAN DFPT Γ-point phonons, permittivity and Born charges with their ground state (18 atoms, 63 k-points, further k-points of its own for the field's response): 24 s on 16 vCPUs (AMD EPYC).", "pydefect, finite-size charge corrections, 23 runs: 1 to 5 s each on 4 vCPUs, summing to 69 s.", "Its runs, timed or not, include those on the perfect crystal, and any on an element, but not those behind its hull of competing phases."]}}